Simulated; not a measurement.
{"formula": "Cu2P7", "space_group": "C2/m", "property": "phonon spectrum", "method": {"name": "harmonic phonons by finite displacements in r²SCAN", "program": "The DFT code for the forces and phonopy 4.13 for the interpolation, with our own scripts for the force constants and sums", "known_error": "In our tests of r²SCAN on insulators without moments, the highest optical frequency at Γ, without any longitudinal shift, was typically 1.3% from the measured one (91 crystals) and the entropy at 298 K 1.2% (62), with nine in ten within about 6 and 4%, but one soft polar mode was 30% too low."}, "notes": ["The force constants are from frozen waves at 6 distinct wavevectors, on a superlattice that is at least 14 Å across.", "The LO–TO splitting is from Born charges and ε∞ found by perturbation theory with r²SCAN.", "The sums over the modes are given whether or not the crystal survives to each temperature, and leave out anharmonicity and thermal expansion.", "An instability between the calculated wavevectors could be missed, as could a weak one to a uniform strain.", "The Debye temperature is that of a Debye spectrum with the same mean frequency, and can lie far from the usual one, which rests on the sound waves.", "The dispersion's lines are in the reciprocal axes of the conventional cell, and run from Γ up to the wave that doubles the primitive cell. A point with * is interpolated, which is least sure for the lowest branches, and can make a real mode imaginary. At ζ = 0 the longitudinal modes have their shift for that direction. Only the lowest and the highest modes are listed, and … stands for the rest.", "Wavevectors q are in the reciprocal axes of the conventional cell."], "values": {"has_imaginary_modes": false, "highest_frequency_cm-1": 505, "optical_frequencies_at_gamma_cm-1": [70, 72, 74, 76, 91, 94, 97, 103, 105, 109, 111, 114, 117, 118, 118, 119, 120, 122, 125, 127, 132, 132, 134, 138, 146, 147, 151, 157, 161, 169, 170, 171, 186, 188, 189, 192, 200, 204, 205, 206, 215, 232, 234, 236, 251, 266, 272, 277, 281, 281, 286, 288, 289, 290, 290, 292, 292, 294, 296, 298, 307, 318, 329, 335, 341, 344, 363, 378, 382, 382, 397, 408, 409, 413, 415, 416, 418, 422, 423, 425, 428, 429, 432, 435, 436, 437, 438, 446, 446, 449, 452, 454, 455, 457, 458, 461, 468, 471, 473, 476, 480, 483, 492, 495, 503], "frequencies_at_zone_boundary_cm-1": {"q = (0, 0, 1/2)": [39, 43, 45, 47, 72, 81, 85, 89, 90, 101, 102, 104, 105, 106, 106, 114, 116, 117, 118, 121, 121, 127, 130, 132, 135, 136, 141, 149, 153, 155, 156, 159, 164, 170, 174, 174, 180, 186, 189, 197, 197, 209, 209, 218, 225, 235, 251, 259, 266, 271, 278, 280, 283, 284, 288, 289, 290, 291, 291, 292, 294, 298, 300, 304, 319, 328, 337, 340, 344, 358, 380, 381, 382, 395, 408, 410, 413, 415, 417, 419, 421, 422, 425, 427, 431, 433, 434, 436, 436, 438, 444, 447, 449, 452, 454, 457, 457, 457, 462, 470, 472, 474, 475, 480, 483, 491, 492, 502], "q = (1, 0, 0)": [64, 70, 81, 86, 91, 92, 99, 101, 103, 106, 107, 113, 113, 117, 119, 121, 122, 125, 127, 129, 133, 138, 140, 141, 145, 148, 150, 151, 159, 159, 163, 166, 166, 176, 179, 179, 188, 191, 197, 198, 199, 213, 213, 221, 234, 241, 244, 256, 273, 274, 274, 280, 281, 285, 285, 286, 287, 290, 290, 294, 295, 296, 303, 307, 313, 326, 326, 338, 344, 346, 354, 360, 374, 386, 393, 400, 404, 412, 412, 414, 416, 417, 419, 422, 423, 425, 426, 436, 437, 440, 442, 443, 445, 446, 452, 454, 456, 460, 461, 466, 477, 479, 480, 482, 483, 490, 500, 505], "q = (1/2, 1/2, 1/2)": [72, 76, 80, 86, 92, 93, 98, 100, 105, 106, 108, 116, 116, 117, 123, 128, 133, 137, 140, 140, 141, 142, 143, 147, 147, 148, 152, 154, 161, 163, 165, 166, 168, 169, 177, 179, 186, 188, 191, 198, 203, 206, 216, 223, 224, 233, 247, 248, 269, 276, 276, 278, 282, 285, 286, 290, 291, 293, 294, 296, 296, 298, 300, 303, 315, 318, 322, 338, 341, 344, 350, 353, 369, 389, 395, 399, 404, 406, 409, 412, 412, 414, 419, 424, 424, 425, 432, 434, 438, 438, 441, 443, 447, 451, 453, 456, 462, 463, 466, 472, 472, 474, 476, 477, 486, 489, 496, 503], "q = (1, 0, 1/2)": [73, 76, 76, 82, 90, 97, 98, 100, 101, 102, 112, 116, 117, 117, 118, 118, 126, 126, 126, 132, 134, 137, 139, 142, 142, 143, 151, 153, 155, 157, 166, 169, 171, 172, 176, 176, 182, 193, 193, 196, 207, 214, 214, 215, 228, 240, 255, 257, 272, 274, 274, 279, 283, 283, 286, 287, 287, 288, 291, 293, 296, 296, 306, 306, 314, 321, 328, 338, 345, 346, 354, 361, 374, 386, 393, 400, 404, 411, 412, 415, 417, 417, 417, 421, 424, 424, 426, 436, 438, 440, 441, 444, 445, 445, 454, 454, 454, 458, 462, 470, 473, 478, 482, 485, 486, 490, 496, 502], "q = (1/2, 1/2, 0)": [77, 80, 84, 86, 89, 94, 99, 101, 105, 106, 109, 112, 115, 120, 122, 126, 132, 134, 139, 143, 144, 145, 145, 146, 148, 149, 156, 160, 162, 162, 163, 163, 168, 171, 172, 180, 183, 185, 186, 191, 192, 209, 210, 216, 238, 241, 246, 251, 269, 275, 278, 279, 281, 286, 286, 289, 291, 293, 295, 296, 296, 298, 298, 304, 315, 319, 322, 338, 341, 344, 350, 352, 369, 389, 394, 399, 403, 406, 409, 411, 412, 415, 418, 423, 425, 425, 433, 434, 438, 439, 441, 444, 444, 453, 453, 455, 461, 465, 466, 471, 472, 473, 481, 481, 485, 488, 491, 500]}, "dispersion_cm-1": {"(ζ, 0, 0)": {"ζ = 0": [0, 0, 0, 70, 73, 74, 76, 91, 94, 97, 103, 105, 109, 111, 114, 117, 118, "…", 480, 483, 492, 495, 503], "ζ = 1/2*": [46, 47, 75, 79, 80, 87, 95, 97, 101, 103, 106, 108, 112, 112, 114, "…", 483, 484, 491, 494, 502], "ζ = 1": [64, 70, 81, 86, 91, 92, 99, 101, 103, 106, 107, 113, 113, 117, 119, 121, "…", 482, 483, 490, 500, 505]}, "(0, ζ, 0)": {"ζ = 0": [0, 0, 0, 70, 72, 74, 76, 91, 94, 97, 103, 105, 109, 111, 114, 117, 118, "…", 480, 483, 492, 495, 503], "ζ = 1/2*": [70, 83, 83, 92, 94, 94, 96, 103, 108, 109, 111, 116, 116, 120, 123, 126, "…", 478, 485, 488, 496, 503], "ζ = 1": [64, 70, 81, 86, 91, 92, 99, 101, 103, 106, 107, 113, 113, 117, 119, 121, "…", 482, 483, 490, 500, 505]}, "(0, 0, ζ)": {"ζ = 0": [0, 0, 0, 70, 72, 74, 76, 91, 95, 97, 103, 105, 109, 111, 114, 117, 118, "…", 480, 483, 492, 495, 503], "ζ = 1/4*": [22, 23, 41, 59, 62, 82, 82, 93, 94, 97, 102, 104, 106, 110, 110, "…", 482, 482, 492, 494, 503], "ζ = 1/2": [39, 43, 45, 47, 72, 81, 85, 89, 90, 101, 102, 104, 105, 106, 106, 114, "…", 480, 483, 491, 492, 502]}}, "density_of_states": {"bin_width_cm-1": 40, "percent_of_modes": [0, 2, 11, 14, 10, 5, 5, 13, 5, 4, 14, 12, 5]}, "mean_frequency_cm-1": 281, "mean_frequency_by_element_cm-1": {"Cu": 147, "P": 319}, "debye_temperature_of_the_mean_frequency_K": 539, "widest_gap_cm-1": 7, "branch_groups": [{"branches": 48, "range_cm-1": [0, 259], "kinetic_energy_percent": {"P": 55, "Cu": 45}}, {"branches": 16, "range_cm-1": [266, 307], "kinetic_energy_percent": {"P": 90, "Cu": 10}}, {"branches": 44, "range_cm-1": [313, 505], "kinetic_energy_percent": {"P": 99}}], "zero_point_energy_meV_per_atom": 52.2, "vibrational_free_energy_meV_per_atom": {"50 K": 52, "100 K": 50, "200 K": 39, "298 K": 20, "600 K": -80, "1000 K": -269}, "vibrational_entropy_J_per_K_mol_atoms": {"50 K": 1.4, "100 K": 5.8, "200 K": 15.3, "298 K": 23.1, "600 K": 38.9, "1000 K": 51.3}, "isochoric_heat_capacity_J_per_K_mol_atoms": {"50 K": 3.6, "100 K": 9.7, "200 K": 17.6, "298 K": 21.0, "600 K": 23.8, "1000 K": 24.5}, "isochoric_specific_heat_at_298_K_J_per_g_K": 0.549, "mean_on_site_force_constant_N_per_m": {"Cu": 96, "P": 214}, "rms_displacement_along_one_axis_at_298_K_Å": {"Cu": 0.091, "P": 0.078}, "rms_displacement_along_one_axis_at_0_K_Å": {"Cu": 0.046, "P": 0.047}, "rms_displacement_by_axis_at_298_K_Å": {"Cu": {"a": 0.094, "b": 0.084, "c": 0.095}, "P": {"a": 0.078, "b": 0.079, "c": 0.077}}}, "structure": {"cell": {"a": 12.646, "b": 7.243, "c": 14.646, "beta": 107.51}, "sites": [["Cu", "4i", 0.0337, 0, 0.3557], ["Cu", "4i", 0.1562, 0, 0.9669], ["Cu", "4i", 0.2813, 0, 0.5732], ["Cu", "4i", 0.3809, 0, 0.2061], ["P", "4i", 0.1042, 0, 0.796], ["P", "4i", 0.2233, 0, 0.4074], ["P", "4i", 0.3462, 0, 0.0442], ["P", "4i", 0.472, 0, 0.6445], ["P", "8j", 0.0192, 0.2538, 0.5781], ["P", "8j", 0.0924, 0.2646, 0.0181], ["P", "8j", 0.1195, 0.3425, 0.1692], ["P", "8j", 0.2017, 0.2422, 0.6225], ["P", "8j", 0.2053, 0.2346, 0.7758]], "relaxed_in": "r²SCAN", "starting_structure": "a calculated one from the Materials Project"}, "ground_state": {"method": "r²SCAN", "program": "dft", "energy_above_hull_meV_per_atom": 0, "magnetic_order": "none"}, "notes_on_the_results": {"notes": ["The optical frequencies at Γ are without the shift of the longitudinal modes, which takes none above the highest.", "The zone's boundary is listed only where a wave doubles the cell. The softest mode there has 59% of its kinetic energy on P and 41% on Cu, and moves the atoms mostly along b.", "The remaining notes are on the crystal's structure and ground state.", "At its size, the gap in r²SCAN is typically 20 to 40% too narrow, by our tests, and can be under half the real one."]}, "run_times": {"this_property": ["r²SCAN single point, 264 runs: from 39 s (36 atoms, 120 k-points) to 5.6 min (72 atoms, 60 k-points) on 16 vCPUs, summing to 13 h.", "r²SCAN DFPT permittivity and Born charges with their ground state (36 atoms, 64 k-points, further k-points of its own for the field's response): 5.2 min on 16 vCPUs (Intel Xeon).", "phonopy, phonon spectrum and thermal properties from given force constants (36 atoms): 16 s on 4 vCPUs (AMD EPYC).", "phonopy, phonon density of states from given force constants (36 atoms): 8 s on 4 vCPUs (AMD EPYC).", "phonopy, phonon dispersion from given force constants (36 atoms): 2 s on 4 vCPUs (AMD EPYC).", "Together these used 205 vCPU-hours."]}}